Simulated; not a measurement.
{"formula": "CrFe3Rh4", "space_group": "P4/mmm", "property": "Bader charges", "method": {"name": "r²SCAN, with Bader's analysis of the density", "program": "our DFT code", "known_error": "In our tests on over 100 crystals, our DFT code's and VASP's mean charges of an element differed by 0.01 e in the median, and by about 0.3 e at most, in perchlorates, where our DFT code's match a calculation with all the electrons."}, "notes": ["Sites are numbered by element in the order of the structure's list, and are given only where an element's atoms differ by 0.05 e or more.", "A Bader charge is not an oxidation state: in a salt it's usually smaller, and in an alloy it also counts how the atoms share the space.", "Our own script averages the atoms' charges, and gives any maximum of the density on a bond between two like atoms of a non-metal or metalloid to those atoms.", "Electrons between the atoms, as in an electride, count as an atom's unless the density has a maximum there.", "The remaining notes are on the crystal's structure and ground state.", "r²SCAN puts the magnetic metals Cr, Fe and Co too low in energy beside many of their compounds, so one that has been made can seem unstable, most of all where that element is among its competing phases.", "r²SCAN can give a metal moments that are too large, or that the real one lacks, and can choose the wrong order."], "caution": "The crystal's structure or ground state is in some doubt; see the notes after the results.", "structure": {"cell": {"a": 4.231, "c": 6.06}, "sites": [["Cr", "1a", 0, 0, 0], ["Fe", "1b", 0, 0, 0.5], ["Fe", "1c", 0.5, 0.5, 0], ["Fe", "1d", 0.5, 0.5, 0.5], ["Rh", "4i", 0, 0.5, 0.2568]], "relaxed_in": "r²SCAN", "starting_structure": "a calculated one from the Alexandria database"}, "values": {"mean_charges_e": {"Cr": 0.91, "Fe": 0.67, "Rh": -0.73}, "charges_of_unlike_sites_e": {"Fe1": 0.68, "Fe2": 0.64, "Fe3": 0.71}, "mean_basin_volumes_Å3": {"Cr": 10.2, "Fe": 10.4, "Rh": 16.8}}, "ground_state": {"method": "r²SCAN", "program": "our DFT code", "energy_above_hull_meV_per_atom": 33, "magnetic_order": "ferrimagnetic"}, "notes_on_the_results": {"notes": ["The remaining notes are on the crystal's structure and ground state.", "The crystal's relaxation moved far from the starting structure.", "The crystal's relaxation began in space group Pmma with 16 atoms in the primitive cell, and ended within 0.03 Å of the higher symmetry of space group P4/mmm.", "In its magnetic order, a distortion shifts atoms by up to 0.06 Å, which is averaged out in the structure that is given.", "The ground state leaves out spin–orbit coupling, which is strong on Rh, and can change or remove the moments, and with them the order and any gap."]}, "run_times": {"this_property": ["Our DFT code, r²SCAN single point with Bader charges (16 atoms, 420 k-points, spin-polarised): 86 s on 16 vCPUs (AMD EPYC)."]}}